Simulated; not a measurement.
{"step": "Al(C2H5)(acac)* → Al(C2H5)* + acac*", "abbreviations": {"acac": "acetylacetonate, C5H7O2"}, "face": "RhAl(110)", "about": "Part of a network of reactions for the thermal atomic layer deposition of RhAl on itself. The slab was cut from the crystal at rev-vdW-DF2's lattice (a = 2.990 Å), and is 6.4 Å thick, with its lowest 50% of atoms held and Al and Rh outermost. In rev-vdW-DF2 it had the lowest surface energy of 8 endings of 5 low-index faces that aren't polar, each in its smallest cell, at chemical potentials midway between those of the film's equilibria with its two neighbouring solids. In rev-vdW-DF2's tests of this slab with Cl, CO and an adatom, a finer k-mesh than the energies' moved an energy of adsorption by up to 0.04 eV (2.3%), a wider cell (where the site was the same) by 0.009 eV (0.5%), and more held layers by 0.06 eV (3.7%), where the percentages are of those energies' mean size.", "method": "Plane-wave PAW DFT in our DFT code. rev-vdW-DF2 made the structures and vibrations, from starts that learned potentials proposed, and r²SCAN+rVV10, optB88-vdW and RPBE are single points on those structures. optB88-vdW is close kin to rev-vdW-DF2, so their agreement shows little, and RPBE has no dispersion, so it binds large fragments too weakly. A star marks what is adsorbed. Each fragment is alone in its cell on a clean face, where a film that grows is crowded and rough. Energies are electronic, with no zero-point energy unless they say so. The slab is Al56Rh56, with its lowest 56 atoms held, in a cell of 1.77 nm² by 25 Å, with a dipole correction. Its k-mesh is 2×2 shifted for structures and 2×2 shifted for energies, which are extrapolated from a Gaussian smearing of 0.2 eV. Each energy had a search for lower electronic states. rev-vdW-DF2's also tested for a magnet, and the other methods have spin only where it found one. Wavenumbers are with the slab held still, so by the reduced mass the stretch of a bond to one of its atoms is too low, by up to about half where that atom is much the lighter. Reactants and products are each at their lowest found, and apart, from runs that aren't among those timed here. Atoms count as bonded within 1.22 times the sum of their covalent radii plus 0.1 Å, and hollows of different stacking aren't told apart.", "search": "The learned potential PET-MAD began 32 scans, and refined the lowest. Another learned potential climbed from 32 copies of the lowest tops. DFT tried 2 of the lowest paths, and a lower one may exist. Moves between sites and conformers are taken to be faster than the step. One calculator jumped between all these structures, which is the likely cause of any warning on its trajectory's energy.", "known_errors": ["Against 15 barriers of small molecules on Ru, Rh, Ir and NiAl, derived from measurements (three are those of functionals that match molecular beams, one of them RPBE), the mean absolute error was 0.41 eV (46% of the mean size) in rev-vdW-DF2, 0.50 (55%) in r²SCAN+rVV10, 0.35 (39%) in optB88-vdW and 0.16 (18%) in RPBE. On average rev-vdW-DF2 put the 7 from the gas 0.56 eV (77%) too low, the 5 splittings on the surface 0.29 eV (31%) too low and the 3 recombinations 0.28 eV (22%) too high. In rev-vdW-DF2, 29 differences between them of over 0.2 eV (0.87 on average) were 58% off, and 86% had the right sign. So rev-vdW-DF2 missed our pass mark (0.2 eV and 25%, with differences under 50% off and 85% right in sign). RPBE met it. Trends between faces are barely tested. No measured case had a halogen, a precursor or a large ligand, or was on Mo or a silicide.", "In all 26 whole reactions that were checked against tabulated enthalpies (of metal halides, carbonyls and RuO₄), all four methods put the way from the gaseous precursor to the film too far uphill, by a mean 1.6 to 1.9 eV a molecule (47% to 57% of the mean size). Their spread doesn't show this error, and how it's shared among the steps is unknown.", "A random 162 steps were searched again on PET-MAD alone, about three times as hard and from another seed. In rev-vdW-DF2 its top was over 0.1 eV lower (about 14% of a typical barrier) in 24, and that much higher in 11. Only 10 of the lower ones were converged saddles that lead to the products, and those were at most 0.5 eV lower.", "As a test of the program alone, VASP made r²SCAN+rVV10 single points on the same structures for 1099 steps of smaller fragments without spin. Its barriers differed from our DFT code's by a mean 0.004 eV (0.6% of their mean size), and by at most 0.03."], "outcome": "The top is a saddle that was converged on DFT's forces, with a negative curvature along its mode. DFT relaxations from its two sides gave the structures before and after it. Those could stop at 0.05 eV/Å, so either may be a shelf and no true minimum. It's the highest point of a path of several stages, not all of which DFT followed.", "top_above_the_reactants_eV": {"rev-vdW-DF2": 1.19, "r²SCAN+rVV10": 1.42, "optB88-vdW": 1.1, "RPBE": 1.1, "range": "0.32 eV, 27% of their mean size (0.32 eV without RPBE)"}, "reaction_energy_eV": {"rev-vdW-DF2": 0.88, "r²SCAN+rVV10": 0.95, "optB88-vdW": 0.94, "RPBE": 0.57, "range": "0.38 eV, 46% of their mean size (0.07 eV without RPBE)", "signs": "agree"}, "rates": {"about": "By transition-state theory, at kT/h over the highest in free energy of the top and the two sides, with no tunnelling, diffusion or count of equivalent paths. Where two fragments meet, a constant is per site, and is to be multiplied by both coverages. The adsorbate's atoms vibrate harmonically on a rigid slab, with imaginary modes and those under 50 cm⁻¹ raised to that, which understates the entropy of what is loosely bound.", "°C": [200, 300, 400], "forward": {"rev-vdW-DF2_zero_point_change_to_the_top_eV": -0.03, "rev-vdW-DF2_prefactor_over_the_top_at_300_°C_per_s": "1.8e+13", "log10_rate_constant_per_s": {"rev-vdW-DF2": [0.9, 3.1, 4.6], "r²SCAN+rVV10": [-1.6, 1.0, 2.9], "optB88-vdW": [1.8, 3.9, 5.3], "RPBE": [1.8, 3.8, 5.3], "range": [3.4, 2.9, 2.4], "range_without_RPBE": [3.4, 2.9, 2.4]}}, "backward": {"rev-vdW-DF2_zero_point_change_to_the_top_eV": -0.01, "rev-vdW-DF2_prefactor_over_the_top_at_300_°C_per_s": "7.8e+11", "log10_rate_constant_per_s": {"rev-vdW-DF2": [8.7, 9.3, 9.6], "r²SCAN+rVV10": [7.0, 7.9, 8.5], "optB88-vdW": [10.4, 10.6, 10.8], "RPBE": [6.3, 7.3, 8.0], "range": [4.1, 3.3, 2.8], "range_without_RPBE": [3.4, 2.7, 2.3]}}}, "in_rev-vdW-DF2": {"apart": {"Al(C2H5)(acac)*": "Al to 2 Al and 1 Rh; C to 1 Rh (×3); O to 1 Al (×2)", "Al(C2H5)*": "Al to 2 Al and 2 Rh", "acac*": "O to 1 Al; C to 1 Rh (×2); O to 1 Al and 1 Rh"}, "along_the_path": {"before": {"eV_against_the_top_on_the_structures_mesh": -0.35, "parting_Al1–O22_Å": 1.88, "bonded": "Al to 2 Al and 1 Rh; C to 1 Rh (×3); O to 1 Al and 1 Rh; O to 1 Al"}, "top": {"eV_against_the_top_on_the_structures_mesh": 0.0, "parting_Al1–O22_Å": 2.45, "bonded": "Al to 3 Al and 2 Rh; C to 1 Rh (×3); O to 2 Al; O to 1 Al"}, "after": {"eV_against_the_top_on_the_structures_mesh": -0.02, "parting_Al1–O22_Å": 2.96, "bonded": "Al to 2 Al and 2 Rh; C to 1 Rh (×3); O to 2 Al; O to 1 Al"}}, "at_the_top": {"bonds_to_the_slab_Å": {"Al1–Rh(s)": [2.43, 2.57], "Al1–Al(s)": [2.81, 3.09, 3.13], "C13–Rh(s)": [2.11], "O14–Al(s)": [1.85, 2.04], "C15–Rh(s)": [2.4], "C17–Rh(s)": [2.24], "O22–Al(s)": [1.83]}, "own_bonds_Å": {"Al1–C2": 1.97, "C2–C5": 1.54, "C9–C13": 1.51, "C13–O14": 1.43, "C13–C15": 1.46, "C15–C17": 1.45, "C17–C18": 1.51, "C17–O22": 1.39}, "bader_charge_e": -0.76, "bader_charges_e": {"Al1": 1.82, "C2": -0.67, "C5": 0.03, "C9": 0.04, "C13": 0.36, "O14": -1.39, "C15": -0.12, "C17": 0.44, "C18": 0.04, "O22": -1.36}, "work_function_eV": {"clean": 5.02, "with_it": 4.51}, "d_band_centre_of_the_bonded_atoms_when_clean_eV": -1.62, "largest_move_of_a_slab_atom_Å": 1.29, "wavenumbers_cm-1": "12i 44 49 84 96 134 150 170 180 195 203 219 233 252 261 269 273 291 328 369 451 463 531 568 595 615 671 755 807 899 907 928 934 973 990 1005 1013 1039 1143 1162 1190 1211 1225 1349 1351 1364 1375 1389 1415 1418 1422 1425 1445 1455 2902 2906 2914 2923 2961 2980 2980 2984 2990 3019 3029 3037", "structure_Å": "Al1 0.00 0.00 1.88; C2 0.15 0.41 3.80; H3 -0.33 -0.40 4.37; H4 -0.45 1.32 3.98; C5 1.60 0.64 4.26; H6 2.08 1.44 3.69; H7 1.64 0.92 5.33; H8 2.21 -0.26 4.14; C9 -1.80 -6.19 2.93; H10 -1.86 -5.68 3.91; H11 -2.80 -6.57 2.67; H12 -1.11 -7.04 3.02; C13 -1.31 -5.20 1.89; O14 -2.27 -4.15 1.71; C15 0.10 -4.82 1.97; H16 0.72 -5.61 2.40; C17 0.66 -3.49 2.10; C18 1.85 -3.31 3.02; H19 2.53 -4.17 2.98; H20 2.42 -2.41 2.75; H21 1.47 -3.19 4.05; O22 -0.22 -2.42 2.17; Al(s) -1.22 2.12 -0.01; Al(s) 1.24 -1.47 -0.17; Al(s) -1.67 -2.52 1.05; Rh(s) 1.21 1.14 -0.09; Rh(s) -1.26 -0.42 -0.16; Rh(s) -1.08 -5.88 -0.09; Al(s) -3.48 -4.69 0.16; Rh(s) 1.27 -4.06 0.02"}}, "notes": ["Whatever has over nine atoms other than H is in a wider cell than the rest. Each energy is taken against its own cell's clean slab."], "notes_on_the_results": {"doubts": ["The top moves an atom of the slab by 1.29 Å, so it doesn't simply lie on the face as that was cut."]}, "run_times": ["a search for a fragment's poses with the learned potential PET-MAD (134 atoms): 975 s on 16 vCPUs (Intel Xeon).", "a search for a step's saddles with the learned potential PET-MAD (134 atoms): 3,281 s on 16 vCPUs (Intel Xeon).", "rev-vdW-DF2 search for a saddle and its ends in our DFT code, with the learned potential PET-MAD choosing the steps, 2 runs (134 atoms): 1,743 to 7,104 s each on 16 vCPUs (Intel Xeon).", "rev-vdW-DF2 relaxation of a slab in our DFT code (112 atoms): 67 s on 16 vCPUs (AMD EPYC).", "rev-vdW-DF2 single point on a slab in our DFT code, with a search for lower electronic states, 3 runs (112 to 134 atoms): 44 to 496 s each on 16 vCPUs (AMD EPYC).", "r²SCAN+rVV10 single point on a slab in our DFT code, with a search for lower electronic states, 2 runs (112 to 134 atoms): 207 to 224 s each on 16 vCPUs (AMD EPYC).", "optB88-vdW single point on a slab in our DFT code, with a search for lower electronic states, 2 runs (112 to 134 atoms): 51 to 58 s each on 16 vCPUs (AMD EPYC).", "RPBE single point on a slab in our DFT code, with a search for lower electronic states, 2 runs (112 to 134 atoms): 45 to 49 s each on 16 vCPUs (AMD EPYC).", "searches for saddles and their ends with a learned potential, and not DFT (134 atoms): 37 s on one shared H100.", "rev-vdW-DF2 force constants of an adsorbate by finite differences in our DFT code, 4 runs (134 atoms): 1,629 to 2,933 s each on 16 vCPUs (Intel Xeon)."]}